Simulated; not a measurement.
{"formula": "KMg(NH)(NH2)", "space_group": "Pnma", "property": "orbital make-up of the electronic states", "method": {"name": "r²SCAN, with Löwdin's projections of the states", "program": "our DFT code", "known_error": "In our tests on 61 crystals, our DFT code and VASP agreed within 0.05 eV on a centre and 1 point on a share nine times in ten, but another choice of orbitals often changes a share by 10 to 60% of itself, and typically moves a centre by 0.1 eV, or by 0.3 for an early metal's d and 0.7 for a metal's p."}, "notes": ["Our DFT code projects the states on free atoms' orbitals, made orthogonal by Löwdin's method, and our own script averages over energy, so counts and shares are approximate.", "A shell's centre is the mean energy of the middle 80% of its filled states, over all its element's atoms, and its marks are the means around their 10% and 90% points. Its count includes its share of the bonds, so a formally empty shell has one too.", "What a shell has below the lowest energy that is counted, as in the 2s bands of N, O and F, is left out, so its count can be short.", "Energies are from the valence-band top, and states are counted down to −12 eV, or −17 for K 3p. A shell may have gaps between its marks, so its centre is a mean and needn't be a level. Weight in a distant band can pull a mark far out, and the centre too.", "The shares of the highest filled and the lowest empty state are means over any states that are degenerate with them. Those within 0.3 eV can differ, since a flatter band nearby can outweigh that state.", "The remaining notes are on the crystal's structure and ground state.", "The gap in r²SCAN is typically 20 to 30% too narrow, by our tests."], "caution": "Some of these results are doubtful; see the notes after them.", "structure": {"cell": {"a": 9.433, "b": 3.649, "c": 9.788}, "sites": [["K", "4c", 0.2372, 0.25, 0.1713], ["Mg", "4c", 0.4617, 0.25, 0.896], ["N", "4c", 0.0068, 0.25, 0.8106], ["N", "4c", 0.1245, 0.25, 0.4586], ["H", "4c", 0.2328, 0.25, 0.4602], ["H", "8d", 0.0428, 0.0328, 0.8657]], "relaxed_in": "r²SCAN", "starting_structure": "a measured one, of the deuterated compound, from the Crystallography Open Database"}, "values": {"filled_shells": {"K 3p": {"electrons_per_atom": 6.0, "centre_eV": -13.41, "lower_mark_eV": -13.7, "upper_mark_eV": -13.2}, "N 2p": {"electrons_per_atom": 4.7, "centre_eV": -2.44, "lower_mark_eV": -6.1, "upper_mark_eV": -0.5}, "H 1s": {"electrons_per_atom": 0.4, "centre_eV": -5.81, "lower_mark_eV": -7.1, "upper_mark_eV": -3.7}}, "shares_within_0.3_eV_of_the_valence_band_top_percent": {"N 2p": 95, "the rest": 5}, "shares_within_0.3_eV_of_the_conduction_band_bottom_percent": {"H 1s": 12, "N 2p": 7, "the rest": 81}, "shares_of_the_highest_filled_state_percent": {"N 2p": 97, "the rest": 3}, "shares_of_the_lowest_empty_state_percent": {"H 1s": 11, "N 2p": 3, "the rest": 86}}, "ground_state": {"method": "r²SCAN", "program": "our DFT code", "energy_above_hull_meV_per_atom": 0, "magnetic_order": "none"}, "notes_on_the_results": {"notes": ["The highest energy at which K 3p holds most of the states is −12.96 eV, and the next band begins 5.70 eV above that.", "The rest of the states lies in shells that aren't named, such as most elements' outer s, or in no orbital, as between the atoms. At the conduction-band bottom it is so large that the named shells are a poor description. Most metals' empty p shells aren't projected on, so their neighbours' counts and shares take in part of that weight."]}, "run_times": {"this_property": ["Our DFT code, r²SCAN single point with density of states (28 atoms, 63 k-points, 540-point k-mesh for the density of states): 21 s on 16 vCPUs (AMD EPYC)."]}}